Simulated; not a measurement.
{"material": "Mo₀.₇₅W₀.₂₅Se₂ on WSTe", "family": "stacked monolayers of transition-metal dichalcogenides", "design": {"first": "WSTe", "second": "Mo0.75W0.25Se2"}, "what": "The band offsets of one monolayer on another. The barrier for an electron is the second sheet's conduction edge less the first's, and for a hole the first's valence edge less the second's. Where a sheet's two faces are of different elements, the one named last faces the other sheet. A polar sheet's free structure may be given either way up. No sheet's stability was tested. Structures are Cartesian, in Å.", "method": "Each free sheet is relaxed in r²SCAN+rVV10 within its structure type, after a rough relaxation in PBEsol. Its band edges against the vacuum are HSE06's, with r²SCAN's shift by spin–orbit coupling. A slightly strained common cell, relaxed in r²SCAN+rVV10, adds the dipole that joining makes. It stands for a twisted or incommensurate stack, on which the spacing and binding depend. The sheets' mixing of states and screening of each other are left out, as are excitons, and an alloy is one ordered cell. All is in VASP, without spin polarisation.", "check_against_measurements": {"summary": "Five measured barriers for electrons, all between dichalcogenides of Mo, W or Pt, were missed by 0.07 eV on average, and the difference between two that share a sheet by 0.13 eV, against 0.29 for predicting no change. Three are differences of excitons' energies that neglect their binding, so are probably too small (Baranowski 2017, Catanzaro 2023, Zhao 2024), one is converted from a valence offset (Li 2021, with Goryca 2019's gaps), and the only one from tunnelling spectra was missed by 0.26 eV (Zhang 2025). No polar sheet, no sheet of Zr, Hf or Pd, and no gap or binding energy was checked.", "properties": {"barrier for electrons": {"bar": "missed, with only five measured junctions and four independent changes, where it asks for six of each (their error in a change was 0.13 eV, against 0.29 for predicting none)", "least_change_taken_as_resolved": "0.3 eV"}}, "failed": {"barrier for holes": "an error in a change of 1.12 eV, against a bar of 0.35 and 1.07 for predicting no change, mostly through three doubtful measurements among nine"}}, "first": {"name": "WSTe", "formula": "WTeS", "structure_type": "trigonal prisms, like MoS₂", "edges_against_the_facing_vacuum_eV": {"r2SCAN": {"valence": -4.419, "conduction": -3.064}, "HSE06": {"valence": -4.64, "conduction": -2.903}, "HSE06_with_spin_orbit_shift": {"valence": -4.597, "conduction": -2.948}}, "edges_in_this_cell's_zone": ["0.06 Å⁻¹ from Γ", "K"], "gap_eV": 1.649, "least_direct_gap_eV": 1.746, "vacuum_rise_from_far_to_facing_side_eV": -1.481, "before_relaxing": {"symbols": ["S", "W", "Te"], "cell": [[3.1702, 0.0, 0.0], [-1.5851, 2.745474, 0.0], [0.0, 0.0, 17.635568]], "positions": [[0.0, 1.830316, 7.0], [0.0, 0.0, 8.583144], [0.0, 1.830316, 10.635568]]}, "relaxed": {"symbols": ["S", "W", "Te"], "cell": [[3.349885, 0.0, 0.0], [-1.674943, 2.901086, 0.0], [0.0, 0.0, 17.371237]], "positions": [[-0.0, 1.934057, 7.0], [-0.0, 0.0, 8.476005], [-0.0, 1.934057, 10.371237]]}}, "second": {"name": "Mo0.75W0.25Se2", "formula": "Mo3WSe8", "structure_type": "trigonal prisms, with the metals ordered in a 2×2 cell", "edges_against_the_facing_vacuum_eV": {"r2SCAN": {"valence": -5.492, "conduction": -3.923}, "HSE06": {"valence": -5.688, "conduction": -3.773}, "HSE06_with_spin_orbit_shift": {"valence": -5.556, "conduction": -3.78}}, "edges_in_this_cell's_zone": ["K", "K"], "gap_eV": 1.776, "least_direct_gap_eV": 1.776, "vacuum_rise_from_far_to_facing_side_eV": -0.0, "before_relaxing": {"symbols": ["Se", "Mo", "Se", "Se", "Mo", "Se", "Se", "Mo", "Se", "Se", "W", "Se"], "cell": [[6.7072, 0.0, 0.0], [-3.3536, 5.808606, 0.0], [0.0, 0.0, 17.349461]], "positions": [[-0.0, 1.936202, 7.0], [0.0, 0.0, 8.674731], [-0.0, 1.936202, 10.349461], [-1.6768, 4.840505, 7.0], [-1.6768, 2.904303, 8.674731], [-1.6768, 4.840505, 10.349461], [3.3536, 1.936202, 7.0], [3.3536, 0.0, 8.674731], [3.3536, 1.936202, 10.349461], [1.6768, 4.840505, 7.0], [1.6768, 2.904303, 8.674731], [1.6768, 4.840505, 10.349461]]}, "relaxed": {"symbols": ["Se", "Mo", "Se", "Se", "Mo", "Se", "Se", "Mo", "Se", "Se", "W", "Se"], "cell": [[6.615529, 0.0, 0.0], [-3.307764, 5.729216, 0.0], [0.0, 0.0, 17.323961]], "positions": [[0.001049, 1.910344, 7.00189], [-3.303195, 5.726578, 8.661981], [0.001049, 1.910344, 10.322072], [-1.653882, 4.774347, 7.0], [-1.653882, 2.869885, 8.661981], [-1.653882, 4.774347, 10.323961], [3.306716, 1.910344, 7.00189], [-0.00457, 5.726578, 8.661981], [3.306716, 1.910344, 10.322072], [1.653882, 4.773136, 7.00189], [1.653882, 2.864608, 8.661981], [1.653882, 4.773136, 10.322072]]}}, "alignment": "type II, with electrons in Mo₀.₇₅W₀.₂₅Se₂ and holes in WSTe, 0.95 eV apart", "barriers_from_first_into_second_eV": {"electron": -0.697, "hole": 0.824}, "stack": {"principal_strains": [[-0.0253, -0.0253], [0.0274, 0.0274]], "spacing_A": 3.73, "rigid_binding_meV_per_A2": 18.32, "rise_of_second_sheet_by_the_dipole_eV": 0.136, "before_relaxing": {"symbols": ["S", "W", "Te", "S", "W", "Te", "S", "W", "Te", "S", "W", "Te", "S", "W", "Te", "S", "W", "Te", "S", "W", "Te", "S", "W", "Te", "S", "W", "Te", "S", "W", "Te", "S", "W", "Te", "S", "W", "Te", "S", "W", "Te", "Se", "Mo", "Se", "Se", "Mo", "Se", "Se", "Mo", "Se", "Se", "W", "Se", "Se", "Mo", "Se", "Se", "Mo", "Se", "Se", "Mo", "Se", "Se", "W", "Se", "Se", "Mo", "Se", "Se", "Mo", "Se", "Se", "Mo", "Se", "Se", "W", "Se"], "cell": [[11.772387, 0.0, 0.0], [-5.886195, 10.195185, 0.0], [0.0, 0.0, 24.124198]], "positions": [[-1.358353, 8.103865, 7.0], [-2.716706, 9.41094, 8.476005], [-1.358353, 8.103865, 10.371237], [1.811136, 7.31962, 7.0], [0.452783, 8.626695, 8.476005], [1.811136, 7.31962, 10.371237], [4.980625, 6.535375, 7.0], [3.622272, 7.84245, 8.476005], [4.980625, 6.535375, 10.371237], [8.150114, 5.75113, 7.0], [6.791761, 7.058205, 8.476005], [8.150114, 5.75113, 10.371237], [-0.452785, 4.966885, 7.0], [-1.811137, 6.27396, 8.476005], [-0.452785, 4.966885, 10.371237], [2.716704, 4.18264, 7.0], [1.358352, 5.489715, 8.476005], [2.716704, 4.18264, 10.371237], [5.886193, 3.398395, 7.0], [4.527841, 4.70547, 8.476005], [5.886193, 3.398395, 10.371237], [9.055682, 2.61415, 7.0], [7.69733, 3.921225, 8.476005], [9.055682, 2.61415, 10.371237], [0.452784, 1.829905, 7.0], [-0.905569, 3.13698, 8.476005], [0.452784, 1.829905, 10.371237], [3.622273, 1.04566, 7.0], [2.26392, 2.352735, 8.476005], [3.622273, 1.04566, 10.371237], [6.791762, 0.261415, 7.0], [5.433409, 1.56849, 8.476005], [6.791762, 0.261415, 10.371237], [4.075056, 9.672355, 7.0], [8.602898, 0.784245, 8.476005], [4.075056, 9.672355, 10.371237], [-4.527842, 8.88811, 7.0], [0.0, 0.0, 8.476005], [-4.527842, 8.88811, 10.371237], [5.213917, 1.869198, 17.122308], [0.307289, 6.971484, 15.462217], [5.213917, 1.869198, 13.802126], [-0.671033, 8.665987, 17.124198], [0.307288, 10.36049, 15.462217], [-0.671033, 8.665987, 13.800237], [2.272686, 3.567318, 17.122308], [-2.627676, 8.665987, 15.462217], [2.272686, 3.567318, 13.802126], [2.272687, 0.171077, 17.122308], [3.253097, 1.869197, 15.462217], [2.272687, 0.171077, 13.802126], [-0.672277, 5.267593, 17.122308], [0.30729, 0.174694, 15.462217], [-0.672277, 5.267593, 13.802126], [-0.671032, 1.869197, 17.124198], [0.307289, 3.5637, 15.462217], [-0.671032, 1.869197, 13.800237], [-3.613508, 6.965713, 17.122308], [9.144712, 1.869197, 15.462217], [-3.613508, 6.965713, 13.802126], [8.158881, 3.569472, 17.122308], [-2.633097, 5.267592, 15.462217], [8.158881, 3.569472, 13.802126], [5.213917, 8.665988, 17.122308], [6.193483, 3.573089, 15.462217], [5.213917, 8.665988, 13.802126], [5.215161, 5.267592, 17.124198], [6.193482, 6.962095, 15.462217], [5.215161, 5.267592, 13.800237], [2.272686, 10.364108, 17.122308], [3.258518, 5.267592, 15.462217], [2.272686, 10.364108, 13.802126], [2.272687, 6.967867, 17.122308], [3.253097, 8.665987, 15.462217], [2.272687, 6.967867, 13.802126]]}, "relaxed": {"symbols": ["S", "W", "Te", "S", "W", "Te", "S", "W", "Te", "S", "W", "Te", "S", "W", "Te", "S", "W", "Te", "S", "W", "Te", "S", "W", "Te", "S", "W", "Te", "S", "W", "Te", "S", "W", "Te", "S", "W", "Te", "S", "W", "Te", "Se", "Mo", "Se", "Se", "Mo", "Se", "Se", "Mo", "Se", "Se", "W", "Se", "Se", "Mo", "Se", "Se", "Mo", "Se", "Se", "Mo", "Se", "Se", "W", "Se", "Se", "Mo", "Se", "Se", "Mo", "Se", "Se", "Mo", "Se", "Se", "W", "Se"], "cell": [[11.772387, 0.0, 0.0], [-5.886195, 10.195185, 0.0], [0.0, 0.0, 24.436138]], "positions": [[-1.358752, 8.104016, 7.00051], [-2.717336, 9.410912, 8.507474], [-1.360537, 8.101632, 10.438884], [1.81127, 7.319906, 7.000297], [0.451207, 8.626686, 8.506386], [1.808294, 7.321099, 10.436475], [4.979877, 6.535581, 7.001035], [3.622007, 7.843244, 8.506774], [4.980151, 6.537286, 10.441339], [8.150985, 5.751302, 7.001332], [6.791772, 7.058135, 8.507318], [8.150753, 5.748161, 10.441195], [-0.45289, 4.966561, 7.000167], [-1.811031, 6.273318, 8.505939], [-0.451272, 4.965122, 10.435148], [2.716286, 4.18341, 7.001033], [1.358372, 5.490465, 8.504837], [2.718717, 4.185678, 10.437908], [5.886334, 3.398404, 7.000327], [4.529242, 4.70591, 8.506987], [5.887103, 3.399087, 10.444619], [9.056122, 2.614686, 7.001279], [7.697213, 3.920295, 8.507616], [9.057113, 2.612106, 10.442411], [0.453162, 1.830954, 7.0], [-0.904899, 3.135898, 8.506229], [0.455654, 1.83023, 10.439923], [3.622785, 1.044842, 7.001274], [2.264802, 2.352892, 8.506477], [3.622727, 1.04671, 10.442971], [6.791368, 0.260502, 7.00162], [5.433329, 1.569416, 8.507943], [6.789252, 0.261484, 10.442858], [4.073914, 9.671879, 7.000187], [8.602534, 0.784018, 8.507444], [4.073789, 9.673152, 10.441849], [-4.526822, 8.887277, 7.000085], [0.000118, -0.000241, 8.506304], [-4.527976, 8.887497, 10.441878], [5.211174, 1.869063, 17.43275], [0.307055, 6.973432, 15.803326], [5.212365, 1.868413, 14.167382], [-0.671062, 8.665943, 17.436042], [6.193666, 0.164406, 15.802593], [-0.667292, 8.668538, 14.169379], [2.274082, 3.564899, 17.433203], [-2.625785, 8.666372, 15.80172], [2.272668, 3.561995, 14.173368], [2.273663, 0.173455, 17.433108], [3.25361, 1.868127, 15.801413], [2.273951, 0.173838, 14.169445], [-0.675394, 5.267753, 17.433812], [0.306294, 0.176105, 15.801181], [-0.676636, 5.269575, 14.176352], [-0.671042, 1.869214, 17.435755], [0.305643, 3.561889, 15.802952], [-0.674515, 1.869926, 14.168036], [-3.612266, 6.963493, 17.433075], [9.145991, 1.86989, 15.802154], [-3.612104, 6.965213, 14.170632], [8.1602, 3.571916, 17.433127], [-2.634215, 5.268339, 15.803194], [8.157831, 3.573195, 14.168778], [5.211264, 8.666221, 17.433054], [6.19217, 3.574121, 15.802367], [5.212035, 8.665015, 14.169407], [5.214596, 5.267798, 17.436138], [6.192401, 6.960535, 15.801327], [5.214911, 5.264291, 14.166994], [8.160156, 0.166527, 17.433053], [3.260378, 5.266514, 15.802948], [8.161267, 0.167808, 14.169198], [2.274167, 6.970247, 17.433292], [3.254287, 8.666448, 15.801485], [2.276502, 6.967864, 14.174933]]}}, "run_times": ["r²SCAN+rVV10 relaxation of a free sheet in VASP, on 10×10 k-points (3 atoms): 247 s on 16 vCPUs (Intel Xeon).", "r²SCAN and HSE06 bands of a free sheet in VASP, on 18×18 k-points (3 atoms): 421 s on 16 vCPUs (AMD EPYC).", "r²SCAN bands of a free sheet with spin–orbit coupling in VASP, on 36×36 k-points (3 atoms): 406 s on 16 vCPUs (Intel Xeon).", "r²SCAN+rVV10 relaxation of a free sheet in VASP, on 5×5 k-points (12 atoms): 1,054 s on 16 vCPUs (AMD EPYC).", "r²SCAN and HSE06 bands of a free sheet in VASP, on 6×6 k-points (12 atoms): 244 s on 60 vCPUs (AMD EPYC).", "r²SCAN bands of a free sheet with spin–orbit coupling in VASP, on 6×6 k-points (12 atoms): 216 s on 60 vCPUs (AMD EPYC).", "r²SCAN+rVV10 search for the stack's spacing in VASP, on 2×2 k-points (75 atoms): 1,517 s on 60 vCPUs (Intel Xeon).", "r²SCAN+rVV10 relaxation of the stack in VASP, on 2×2 k-points (75 atoms): 895 s on 60 vCPUs (Intel Xeon).", "r²SCAN+rVV10 energy and dipole of the stack in VASP, on 2×2 k-points (75 atoms): 650 s on 60 vCPUs (Intel Xeon).", "r²SCAN+rVV10 energy and dipole of the stack's lower sheet in VASP, on 2×2 k-points (39 atoms): 262 s on 60 vCPUs (Intel Xeon).", "r²SCAN+rVV10 energy and dipole of the stack's upper sheet in VASP, on 2×2 k-points (36 atoms): 486 s on 60 vCPUs (AMD EPYC)."]}